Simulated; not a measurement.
{"material": "GaN with Gd on 33.3% of the cation sites, as a (0001) film at +1% biaxial strain", "series": ["GaN with 16 X on cation sites, in a cell of 48 formula units, as a film at +1% strain: the element X changes", "GaN with n Gd on cation sites, in a cell of 48 formula units, as a film at +1% strain: the number n changes", "GaN with 16 Gd on cation sites, in a cell of 48 formula units, as a film: the strain changes"], "method": "Plane-wave PAW DFT in our DFT code, with static nuclei, in a neutral periodic cell of 48 formula units, Ga32Gd16N48. Structures were searched with the learned potential PET-MAD, which also proposed the steps, and relaxed on r²SCAN+rVV10's forces at the k-point (¼, ¼, ¼). Values in r²SCAN, PBEsol and LDA are each relaxed again in that functional, on its own lattice, and HSE06's are single points on the r²SCAN+rVV10 structures. Energies, gaps and charges are taken on four k-points that include Γ, after a search for lower electronic states, which also tries spin in the main method, and in the others if the gap is narrow. A gap is between the last filled and the first empty level there, a defect's included. The smooth cutoff is centred at 570 eV, or 510 eV in HSE06. The film is a bulk cell with no surfaces, whose plane is held at this strain from the same composition's stress-free wurtzite phase (positive is tensile). Its height is free. The cations are in one fixed quasi-random arrangement. The 4f shell of Gd is held in the core. Coordinations are Hoppe's effective ones, with their weighted bond lengths. The dopants' and vacancies' sites aren't searched again in the reversed state, so it can differ in energy. Uniform reversal is a climbing elastic band on which the columns of atoms along c are held in step. The atoms are otherwise free. A barrier is its top over the starting state. That top wasn't tested for a second unstable direction, so a lower way may lie beside it. The polarisation is half the charge that a reversal moves along c, by Berry phases. Those phases, and the images' and the reversed state's energies, are at (¼, ¼, ¼). The steepest slope is the field along c at which the band's own path would run downhill throughout. Nothing is relaxed in a field, so it only estimates the intrinsic coercive field. Real films switch by nuclei and moving walls, at lower fields. The free path holds no atoms, and its barrier depends on the cell's size. It was searched with PET-MAD, on which its way between the saddles rests. The other methods have only the saddle that is highest in the main one.", "known_errors": ["The checks against measurements give mean differences, for r²SCAN+rVV10 unless another method is named. Our marks were set beforehand. A value's is in brackets, and changes between compositions or stresses have to be within 50% of their size, with 80% going the right way.", "The polarisation, against the remanent one of AlScN, AlBN, AlYN, AlGdN, GaScN and ZnMgO films: 7% off on 15 values (mark 10%); the changes are 37% off; 6 of 6 go the right way. This met our marks.", "The steepest slope of a uniform reversal's energy against its polarisation, in stress-free cells, against alloy films' coercive fields: 4.0 times as large on 9 values (mark 50%). This missed our marks. In clamped AlScN it's 6 times. Films switch by nuclei and moving walls.", "That slope's relative changes, against those of coercive fields: the changes are 39% off; 12 of 14 go the right way. This met our marks.", "Barriers have no measured values. Other dopants weren't checked, nor the effects of vacancies.", "VASP's r²SCAN+rVV10 differs by 1% on 6 barriers (of 228 meV per formula unit on average).", "In undoped crystals, on 24 barriers (of 409 meV per formula unit on average), the differences from the RPA are 3% for r²SCAN+rVV10, 4% for r²SCAN, 8% for PBEsol, 4% for LDA and 2% for HSE06.", "The free path is searched twice, the second time harder, and the lower sound one is kept. ", "Our DFT code warns that the Berry phases' mesh is coarse, but 2×2×4 k-points changed 7 polarisations by 0.2% at most.", "Another quasi-random arrangement of the dopants changed 12 uniform barriers by 4% on average, and 19 meV per formula unit at most."], "starting_state": {"r²SCAN+rVV10": {"a_A": 3.438, "c_A": 5.299, "c_over_a": 1.541, "mean_u": 0.392, "least_and_most_buckling_of_a_column_A": [0.28, 0.73], "volume_per_cation_site_A3": 27.13, "by_element": {"Ga": {"coordination": 3.9, "bond_A": 1.982, "bader_charge_e": 1.61}, "Gd": {"coordination": 4.1, "bond_A": 2.271, "bader_charge_e": 1.88}, "N": {"coordination": 3.5, "bond_A": 2.03, "bader_charge_e": -1.7}}, "mean_stress_in_the_plane_GPa": 2.3}, "gap_eV": {"r²SCAN+rVV10": 2.05, "HSE06": 2.84}}, "uniform_reversal": {"by the layered hexagonal structure": {"motion": "Each buckled layer flattens, and buckles the other way.", "barrier_meV_per_formula_unit": {"r²SCAN+rVV10": 316.4, "r²SCAN": 311.0, "PBEsol": 293.8, "LDA": 309.6, "HSE06": 319.2}, "polarisation_uC_per_cm2": {"r²SCAN+rVV10": 102.6, "r²SCAN": 102.5, "PBEsol": 102.3, "LDA": 104.1}, "steepest_slope_as_a_field_there_and_back_MV_per_cm": {"r²SCAN+rVV10": [28.0, 28.5], "r²SCAN": [27.7, 28.3], "PBEsol": [26.0, 26.5], "LDA": [27.6, 28.1]}, "reversed_state's_energy_meV_per_formula_unit": {"r²SCAN+rVV10": 0.3, "r²SCAN": 0.5, "PBEsol": 0.3, "LDA": 0.2}, "r²SCAN+rVV10": {"anions'_mean_travel_against_the_cations_A": 1.143, "effective_charge_of_an_anion_over_that_travel_e": -3.04, "images": {"charge_switched_uC_per_cm2": [0.0, 3.4, 13.0, 30.2, 51.4, 76.3, 103.5, 131.3, 156.5, 177.5, 193.6, 202.4, 205.2], "energy_meV_per_formula_unit": [0.0, 6.8, 38.5, 114.6, 209.7, 287.2, 316.3, 285.5, 204.1, 107.0, 35.6, 6.1, 0.3], "largest_force_left_eV_per_A": 0.08}}, "top": {"r²SCAN+rVV10": {"a_A": 3.438, "c_A": 5.198, "c_over_a": 1.512, "mean_u": 0.5011, "least_and_most_buckling_of_a_column_A": [-0.03, 0.04], "volume_per_cation_site_A3": 26.61, "by_element": {"Ga": {"coordination": 3.3, "bond_A": 1.912, "bader_charge_e": 1.61}, "Gd": {"coordination": 4.2, "bond_A": 2.251, "bader_charge_e": 1.88}, "N": {"coordination": 2.8, "bond_A": 1.955, "bader_charge_e": -1.7}}, "mean_stress_in_the_plane_GPa": -8.6}, "gap_eV": {"r²SCAN+rVV10": 1.54, "HSE06": 2.36}}}}, "lowest_free_path_found": {"search": "PET-MAD relaxed 10 paths, towards 1 reversed state. The one that was kept, by its r²SCAN+rVV10 top, began as the route by the layered hexagonal structure, taken by single columns. It has 16 high summits in PET-MAD, of which r²SCAN+rVV10 refined 2.", "barrier_meV_per_formula_unit": {"r²SCAN+rVV10": 50.5, "r²SCAN": 45.8, "PBEsol": 48.0, "LDA": 52.1, "HSE06": 42.1}, "PET-MAD": {"deepest_well_on_the_way_under_both_polar_states_meV_per_formula_unit": 2}, "r²SCAN+rVV10": {"barrier_eV_per_cell": 2.42, "barrier_over_the_lowest_uniform_one": 0.16, "columns_at_the_top": {"under a fifth of the way": 9, "on their way": 1, "over four fifths of the way": 14}}, "top": {"r²SCAN+rVV10": {"a_A": 3.438, "c_A": 5.389, "c_over_a": 1.567, "mean_u": 0.521, "least_and_most_buckling_of_a_column_A": [-0.78, 0.73], "volume_per_cation_site_A3": 27.59, "by_element": {"Ga": {"coordination": 3.9, "bond_A": 1.973, "bader_charge_e": 1.61}, "Gd": {"coordination": 4.2, "bond_A": 2.286, "bader_charge_e": 1.91}, "N": {"coordination": 3.4, "bond_A": 2.022, "bader_charge_e": -1.71}}, "mean_stress_in_the_plane_GPa": 2.1}, "gap_eV": {"r²SCAN+rVV10": 1.81, "HSE06": 2.55}}}, "changes": {"from": "GaN with Gd on 33.3% of the cation sites, as a (0001) film at 0% biaxial strain", "the barrier to uniform reversal by the layered hexagonal structure, in meV per formula unit": {"r²SCAN+rVV10": -37.0, "r²SCAN": -32.9, "PBEsol": -36.6, "LDA": -39.8, "HSE06": -33.3, "methods_agree_on_the_sign": "yes"}, "the barrier on the lowest free path found, in meV per formula unit": {"r²SCAN+rVV10": 0.8, "r²SCAN": 1.8, "PBEsol": 0.2, "LDA": -1.0, "HSE06": 3.3, "methods_agree_on_the_sign": "too close to tell"}, "the polarisation that reverses by the layered hexagonal structure, in μC/cm²": {"r²SCAN+rVV10": -5.1, "r²SCAN": -4.8, "PBEsol": -5.2, "LDA": -5.4, "methods_agree_on_the_sign": "yes"}}, "r²SCAN+rVV10_structure_at_the_top_by_the_layered_hexagonal_structure": {"cell_A": [[10.315, 0.0, 0.0], [0.0, 11.91, 0.0], [0.0, 0.0, 10.396]], "fractional_positions": {"Ga": "0.0024 0.0346 0.9735; 0.1612 0.2559 0.9640; 0.9985 0.1568 0.2619; 0.9901 0.0018 0.4697; 0.1565 0.2522 0.4803; 0.9868 0.1717 0.6827; 0.1477 0.4166 0.7065; 0.9983 0.6855 0.2128; 0.1565 0.9283 0.2373; 0.9820 0.4996 0.4689; 0.9898 0.6701 0.7186; 0.1575 0.9257 0.7138; 0.3314 0.1635 0.2252; 0.4975 0.3948 0.2408; 0.5124 0.2427 0.4865; 0.3363 0.4933 0.9710; 0.5059 0.7270 0.9488; 0.5102 0.9231 0.2238; 0.5151 0.7464 0.4955; 0.5114 0.9063 0.7197; 0.8364 0.2526 0.9833; 0.6699 0.1554 0.2380; 0.6764 0.9937 0.4897; 0.8247 0.2460 0.4632; 0.6815 0.1638 0.7250; 0.8388 0.4148 0.7093; 0.6596 0.4970 0.9806; 0.8371 0.9276 0.2218; 0.6735 0.4977 0.4710; 0.8269 0.7511 0.4790; 0.6878 0.6679 0.7167; 0.8451 0.9239 0.7147", "Gd": "0.1555 0.4042 0.2247; 0.9953 0.4956 0.9593; 0.1656 0.7683 0.9690; 0.1516 0.7533 0.4689; 0.3376 0.9972 0.9826; 0.5055 0.2531 0.9866; 0.3471 0.0035 0.4668; 0.3230 0.1696 0.7233; 0.5176 0.4167 0.7222; 0.3397 0.6637 0.2180; 0.3349 0.4839 0.4740; 0.3308 0.6668 0.7222; 0.6715 0.9994 0.9574; 0.8254 0.4100 0.2294; 0.8289 0.7636 0.9615; 0.6701 0.6699 0.2310", "N": "0.9916 0.0023 0.2456; 0.1659 0.2188 0.2549; 0.9908 0.1654 0.4766; 0.1324 0.4122 0.4528; 0.0035 0.0111 0.6992; 0.1346 0.2619 0.6924; 0.9996 0.1911 0.9701; 0.1852 0.4097 0.9842; 0.9903 0.5317 0.2058; 0.1563 0.7653 0.2230; 0.9705 0.6546 0.4990; 0.1521 0.9353 0.4450; 0.9948 0.5011 0.7272; 0.1447 0.7664 0.7142; 0.0009 0.6723 0.9357; 0.1436 0.9473 0.0073; 0.3456 0.0022 0.2278; 0.4983 0.2357 0.2222; 0.3370 0.1921 0.4942; 0.5290 0.3993 0.4957; 0.3320 0.9784 0.7210; 0.5247 0.2330 0.7474; 0.3119 0.1763 0.9551; 0.4993 0.4320 0.9590; 0.3456 0.4762 0.2448; 0.5002 0.7733 0.2334; 0.3503 0.6739 0.4756; 0.5281 0.9048 0.5101; 0.3112 0.4823 0.7018; 0.5277 0.7414 0.7126; 0.3424 0.6515 0.9674; 0.5017 0.8804 0.9355; 0.6705 0.9955 0.2250; 0.8348 0.2263 0.2557; 0.6634 0.1537 0.4551; 0.8301 0.4118 0.4622; 0.6780 0.0037 0.7233; 0.8278 0.2538 0.6922; 0.6920 0.1714 0.0087; 0.8068 0.4069 0.9785; 0.6389 0.4858 0.2455; 0.8496 0.7729 0.2145; 0.6724 0.6633 0.4620; 0.8360 0.9124 0.4953; 0.6994 0.5137 0.7060; 0.8342 0.7604 0.7283; 0.6579 0.6508 0.9856; 0.8646 0.9434 0.9430"}}, "run_times": ["one route's r²SCAN+rVV10 relaxations and elastic bands in our DFT code, with starts and steps from PET-MAD (96 atoms): 1,309 s on 8 vCPUs (Intel Xeon 6975P-C).", "a search for paths with PET-MAD, and its r²SCAN+rVV10 saddles in our DFT code, 2 runs (96 atoms): 2,255 to 5,333 s each on 16 vCPUs (Intel Xeon 6975P-C).", "r²SCAN+rVV10 single points in our DFT code, with a search for lower electronic states and Bader charges (96 atoms): 777 s on 8 vCPUs (AMD EPYC 9755).", "the phases, bands and saddle relaxed again in r²SCAN, in our DFT code, with steps from PET-MAD (96 atoms): 915 s on 8 vCPUs (AMD EPYC 9755).", "r²SCAN single points in our DFT code, with a search for lower electronic states (96 atoms): 407 s on 8 vCPUs (AMD EPYC 9755).", "the phases, bands and saddle relaxed again in PBEsol, in our DFT code, with steps from PET-MAD (96 atoms): 715 s on 8 vCPUs (AMD EPYC 9755).", "PBEsol single points in our DFT code, with a search for lower electronic states (96 atoms): 268 s on 8 vCPUs (AMD EPYC 9755).", "the phases, bands and saddle relaxed again in LDA, in our DFT code, with steps from PET-MAD (96 atoms): 527 s on 8 vCPUs (AMD EPYC 9755).", "LDA single points in our DFT code, with a search for lower electronic states (96 atoms): 245 s on 8 vCPUs (AMD EPYC 9755).", "HSE06 single points in our DFT code, with a search for lower electronic states (96 atoms): 36 s on one H100.", "r²SCAN+rVV10 single points in our DFT code, with a search for lower electronic states and Berry phases (96 atoms): 600 s on 8 vCPUs (AMD EPYC 9755).", "r²SCAN single points in our DFT code, with a search for lower electronic states and Berry phases (96 atoms): 813 s on 8 vCPUs (AMD EPYC 9755).", "PBEsol single points in our DFT code, with a search for lower electronic states and Berry phases (96 atoms): 447 s on 8 vCPUs (AMD EPYC 9755).", "LDA single points in our DFT code, with a search for lower electronic states and Berry phases (96 atoms): 468 s on 8 vCPUs (AMD EPYC 9755)."]}